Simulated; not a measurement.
{"material": "InBi on ZnO(10-10)", "family": "contacts to zinc oxide and gallium oxide", "design": {"semiconductor": "ZnO", "face": "(10-10)", "contact": "InBi"}, "name": "InBi on ZnO(10-10)", "semiconductor": "ZnO", "semiconductor_face": "(10-10)", "contact": "InBi", "contact_structure": "relaxed from COD 9008957", "contact_space_group": "P4/nmm", "spin": "none, so any magnetic order is left out", "terminating_element": null, "segregated_element": null, "method": "Periodic cells of alternating semiconductor and contact, each with two interfaces and its own orientation of the contact, which takes the strain. The learned potential PET-MAD chose each cell's endings and arrangement. Our DFT code then relaxed all but the semiconductor's middle in r²SCAN (PAW, 480 eV). A barrier joins r²SCAN's Fermi level to the bulk's HSE06 band edges through the electrostatic potential in that middle, with spin–orbit coupling in the valence edge. It and the interface energy are means of the cell's two interfaces. The interface energy is against the bulk semiconductor and the strained contact, whose strain energy is the learned potential's, at the chemical potentials given, which are in the middle of any range that is left free, and against the pure element for any added atoms. That with no reservoir has each cell at the potentials that favour it least, of those that the two crystals allow. A relaxation has settled once its forces are under 0.12 eV/Å and the next step promises under 0.03 eV, or once they are under 0.35 eV/Å and two steps have gained under 0.03 eV.", "check_against_measurements": {"summary": "This method failed its comparison with measurements on such contacts. Against published electron barriers of 28 contacts on ZnO and β-Ga₂O₃, it was 0.57 eV off (root mean square), and 0.28 eV too low on average. The difference between two contacts was 0.75 eV off, which is worse than the 0.25 eV of predicting none, as it makes barriers vary with the metal far more than measured ones do. Compounds and interface energies are unchecked. That comparison came before the search was made to favour stoichiometric faces, and a rerun of most of its cases was still worse than predicting none. The calculated gaps of ZnO and β-Ga₂O₃ are only 2.50 and 4.19 eV, against a measured 3.35 (as quoted in Allen's thesis, University of Canterbury, 2008) and 4.88 (as quoted by Mock et al., Physical Review B 96, 245205, 2017), so hole barriers are probably too low. So these values are this method's, and aren't known to be a real contact's.", "properties": {}}, "notes": ["every interface is clean and at 0 K; the search lets the outer 3 to 4 Å of each crystal mix, which for a reactive metal can take up most or all of the contact, as that may be only 11 Å thick", "the search is short and can miss the lowest arrangement, and the barriers have no image lowering or band bending", "the k-mesh is shifted to leave out the zone's centre, so states at a band's very edge aren't sampled; a negative barrier means that the Fermi level lies in the band, and its size is rough", "VASP supplied the band edges' small steps from the k-mesh to the true extrema, and the spin–orbit shift", "in choosing the cells, any more or less O than a stoichiometric face has was priced at whichever end of the semiconductor's range of chemical potentials favours it least"], "caution": "Some of these results are doubtful; see the notes after them.", "electron_barrier_eV": -0.02, "hole_barrier_eV": 2.52, "hse06_band_gap_eV": 2.5, "interface_energy_J_per_m2": 0.81, "interface_energy_with_no_reservoir_J_per_m2": 0.81, "values_are": "means over the cells", "cells_without_a_result": 0, "barrier_standard_error_eV": 0.16, "barrier_standard_error_is": "from the 0.27 eV by which such a contact's cells usually scatter", "chemical_potentials_against_the_elements_eV": {"Zn": -1.64, "O": -1.64, "In": -0.03, "Bi": -0.03}, "cells": [{"contact_face": "(100)", "contact_strains_percent": [-0.1, -2.2], "area_angstrom2": 50.8, "formula": "Bi14In16O48Zn48", "electron_barrier_eV": 0.01, "hole_barrier_eV": 2.49, "interface_energy_J_per_m2": 0.75, "k_mesh": [6, 4, 1], "largest_force_eV_per_angstrom": 0.059, "relaxation_settled": true, "thickest_mixed_layer_angstrom": 0.0, "contact_atoms": 30, "contact_atoms_over_3.6_angstrom_from_the_semiconductors": 20, "structure_from_the_learned_potential": {"lattice_angstrom": [[0.0, 5.226, 0.0], [-9.716, 0.0, 0.0], [-3.089, -2.593, 40.948]], "species": ["Bi", "Bi", "In", "In", "Bi", "Bi", "In", "In", "In", "Zn", "Zn", "O", "O", "O", "Zn", "O", "O", "O", "Zn", "Zn", "Zn", "Zn", "O", "O", "O", "Zn", "Zn", "O", "O", "O", "Zn", "Zn", "Zn", "Zn", "O", "Zn", "O", "Zn", "O", "Zn", "O", "Zn", "O", "Zn", "O", "Zn", "O", "Zn", "O", "Zn", "O", "Zn", "O", "Zn", "O", "Zn", "O", "Zn", "O", "Zn", "O", "Zn", "O", "Zn", "O", "Zn", "O", "Zn", "O", "Zn", "O", "Zn", "O", "Zn", "O", "Zn", "O", "Zn", "O", "Zn", "O", "Zn", "Zn", "Zn", "O", "O", "O", "Zn", "O", "Zn", "O", "O", "Zn", "Zn", "Zn", "Zn", "O", "O", "O", "O", "Zn", "O", "Zn", "O", "Zn", "In", "In", "In", "Bi", "Bi", "In", "In", "Bi", "Bi", "In", "In", "Bi", "Bi", "Bi", "Bi", "In", "In", "In", "In", "Bi", "Bi"], "cartesian_positions_angstrom": [[-8.134, 2.582, -15.762], [-3.28, 2.571, -15.75], [-5.699, 4.394, -15.599], [-0.851, 4.385, -15.597], [-0.347, 0.328, -12.838], [-6.146, 0.338, -12.827], [-8.103, 2.919, -12.544], [-1.831, 2.879, -12.395], [-4.658, 2.893, -12.404], [-1.598, 5.205, -10.29], [-4.884, 5.205, -10.283], [-8.1, 3.221, -10.309], [-1.629, 3.219, -10.197], [-4.853, 3.219, -10.2], [-8.098, 5.174, -10.199], [-3.24, 0.589, -9.403], [-9.704, 0.61, -9.32], [-6.494, 0.611, -9.316], [-9.707, 2.589, -9.333], [-6.492, 2.59, -9.333], [-3.242, 2.572, -9.288], [-3.24, 5.201, -7.474], [-9.708, 3.223, -7.477], [-6.486, 3.223, -7.477], [-3.24, 3.225, -7.451], [-0.002, 5.199, -7.424], [-6.478, 5.199, -7.421], [-4.849, 0.62, -6.552], [-1.63, 0.62, -6.553], [-8.099, 0.618, -6.532], [-4.866, 2.601, -6.524], [-1.612, 2.601, -6.525], [-8.098, 2.596, -6.522], [-4.856, 0.005, -4.657], [-4.86, 3.25, -4.678], [-1.622, 0.005, -4.658], [-1.618, 3.25, -4.678], [-8.097, -0.0, -4.645], [-8.097, 3.247, -4.677], [-6.478, 2.62, -3.74], [-6.478, 0.64, -3.74], [-3.239, 2.62, -3.74], [-3.239, 0.64, -3.74], [0.0, 2.62, -3.74], [0.0, 0.64, -3.74], [-3.239, 0.008, -1.87], [-3.239, 3.253, -1.87], [0.0, 0.008, -1.87], [0.0, 3.253, -1.87], [-6.478, 0.008, -1.87], [-6.478, 3.253, -1.87], [-4.858, 2.62, -0.935], [-4.858, 0.64, -0.935], [-1.619, 2.62, -0.935], [-1.619, 0.64, -0.935], [-8.097, 2.62, -0.935], [-8.097, 0.64, -0.935], [-1.619, 0.008, 0.935], [-1.619, 3.253, 0.935], [-8.097, 0.008, 0.935], [-8.097, 3.253, 0.935], [-4.858, 0.008, 0.935], [-4.858, 3.253, 0.935], [-3.239, 2.62, 1.87], [-3.239, 0.64, 1.87], [0.0, 2.62, 1.87], [0.0, 0.64, 1.87], [-6.478, 2.62, 1.87], [-6.478, 0.64, 1.87], [0.0, 0.008, 3.74], [0.0, 3.253, 3.74], [-6.478, 0.008, 3.74], [-6.478, 3.253, 3.74], [-3.239, 0.008, 3.74], [-3.239, 3.253, 3.74], [-1.619, 2.615, 4.645], [-1.619, 0.636, 4.676], [-8.095, 2.62, 4.66], [-8.098, 0.639, 4.677], [-4.86, 2.62, 4.658], [-4.856, 0.639, 4.676], [-4.848, 5.22, 6.524], [-8.102, 5.22, 6.524], [-1.618, 5.215, 6.522], [-1.616, 3.237, 6.531], [-4.867, 3.239, 6.551], [-8.085, 3.239, 6.554], [-3.238, 2.596, 7.42], [-6.474, 0.62, 7.45], [-9.714, 2.594, 7.426], [-3.229, 0.619, 7.475], [-0.006, 0.618, 7.474], [-6.475, 2.597, 7.476], [-6.468, 5.195, 9.287], [-0.008, 5.212, 9.331], [-3.222, 5.216, 9.334], [-3.224, 3.237, 9.311], [-0.015, 3.232, 9.321], [-6.474, 3.212, 9.404], [-8.083, 0.616, 10.191], [-1.624, 2.576, 10.201], [-4.86, 0.62, 10.202], [-4.83, 2.606, 10.283], [-1.612, 0.622, 10.306], [-8.12, 2.602, 10.285], [-7.866, 0.286, 12.385], [-5.037, 0.295, 12.41], [-1.583, 0.328, 12.543], [-3.538, 2.966, 12.818], [-9.337, 2.957, 12.848], [-3.952, 1.814, 15.598], [-8.804, 1.791, 15.601], [-6.376, 5.208, 15.749], [-1.537, 5.213, 15.767], [-6.355, 1.865, 18.093], [-1.501, 1.91, 18.097], [-8.76, 3.803, 17.945], [-3.943, 3.814, 17.95], [-6.376, -0.079, 20.472], [-1.518, -0.047, 20.475], [-8.79, 1.894, 20.472], [-3.946, 1.894, 20.475], [-6.352, 1.86, 22.851], [-1.492, 1.906, 22.852], [-8.755, 3.807, 22.999], [-3.936, 3.802, 23.006]]}, "structure_relaxed_in_r2scan": {"lattice_angstrom": [[0.0, 5.226, 0.0], [-9.716, 0.0, 0.0], [-3.089, -2.521, 41.145]], "species": ["Bi", "Bi", "In", "In", "Bi", "Bi", "In", "In", "In", "Zn", "Zn", "O", "O", "O", "Zn", "O", "O", "O", "Zn", "Zn", "Zn", "Zn", "O", "O", "O", "Zn", "Zn", "O", "O", "O", "Zn", "Zn", "Zn", "Zn", "O", "Zn", "O", "Zn", "O", "Zn", "O", "Zn", "O", "Zn", "O", "Zn", "O", "Zn", "O", "Zn", "O", "Zn", "O", "Zn", "O", "Zn", "O", "Zn", "O", "Zn", "O", "Zn", "O", "Zn", "O", "Zn", "O", "Zn", "O", "Zn", "O", "Zn", "O", "Zn", "O", "Zn", "O", "Zn", "O", "Zn", "O", "Zn", "Zn", "Zn", "O", "O", "O", "Zn", "O", "Zn", "O", "O", "Zn", "Zn", "Zn", "Zn", "O", "O", "O", "O", "Zn", "O", "Zn", "O", "Zn", "In", "In", "In", "Bi", "Bi", "In", "In", "Bi", "Bi", "In", "In", "Bi", "Bi", "Bi", "Bi", "In", "In", "In", "In", "Bi", "Bi"], "cartesian_positions_angstrom": [[-8.131, 2.561, -15.748], [-3.276, 2.489, -15.858], [-5.671, 4.354, -15.652], [-0.879, 4.349, -15.644], [-0.347, 0.376, -12.816], [-6.152, 0.378, -12.806], [-8.102, 2.958, -12.563], [-1.854, 2.936, -12.393], [-4.639, 2.94, -12.399], [-1.582, 5.218, -10.284], [-4.897, 5.218, -10.282], [-8.1, 3.239, -10.307], [-1.623, 3.238, -10.172], [-4.86, 3.239, -10.175], [-8.095, 5.206, -10.251], [-3.239, 0.598, -9.402], [-9.689, 0.624, -9.305], [-6.504, 0.626, -9.3], [-9.698, 2.601, -9.338], [-6.5, 2.602, -9.338], [-3.242, 2.586, -9.299], [-3.239, 5.207, -7.496], [-9.707, 3.232, -7.46], [-6.489, 3.232, -7.46], [-3.24, 3.232, -7.44], [0.003, 5.207, -7.44], [-6.482, 5.207, -7.437], [-4.847, 0.622, -6.547], [-1.631, 0.622, -6.548], [-8.098, 0.623, -6.516], [-4.867, 2.604, -6.533], [-1.612, 2.604, -6.533], [-8.098, 2.599, -6.524], [-4.856, 0.004, -4.671], [-4.86, 3.25, -4.668], [-1.622, 0.004, -4.672], [-1.618, 3.25, -4.668], [-8.097, -0.003, -4.653], [-8.097, 3.247, -4.662], [-6.478, 2.62, -3.74], [-6.478, 0.64, -3.74], [-3.239, 2.62, -3.74], [-3.239, 0.64, -3.74], [0.0, 2.62, -3.74], [0.0, 0.64, -3.74], [-3.239, 0.008, -1.87], [-3.239, 3.253, -1.87], [0.0, 0.008, -1.87], [0.0, 3.253, -1.87], [-6.478, 0.008, -1.87], [-6.478, 3.253, -1.87], [-4.858, 2.62, -0.935], [-4.858, 0.64, -0.935], [-1.619, 2.62, -0.935], [-1.619, 0.64, -0.935], [-8.097, 2.62, -0.935], [-8.097, 0.64, -0.935], [-1.619, 0.008, 0.935], [-1.619, 3.253, 0.935], [-8.097, 0.008, 0.935], [-8.097, 3.253, 0.935], [-4.858, 0.008, 0.935], [-4.858, 3.253, 0.935], [-3.239, 2.62, 1.87], [-3.239, 0.64, 1.87], [0.0, 2.62, 1.87], [0.0, 0.64, 1.87], [-6.478, 2.62, 1.87], [-6.478, 0.64, 1.87], [0.0, 0.008, 3.74], [0.0, 3.253, 3.74], [-6.478, 0.008, 3.74], [-6.478, 3.253, 3.74], [-3.239, 0.008, 3.74], [-3.239, 3.253, 3.74], [-1.619, 2.612, 4.651], [-1.619, 0.637, 4.659], [-8.095, 2.619, 4.671], [-8.098, 0.64, 4.665], [-4.861, 2.618, 4.668], [-4.856, 0.64, 4.664], [-4.847, 5.224, 6.529], [-8.103, 5.224, 6.53], [-1.616, 5.219, 6.521], [-1.616, 3.244, 6.511], [-4.87, 3.244, 6.54], [-8.086, 3.243, 6.545], [-3.234, 2.604, 7.427], [-6.474, 0.63, 7.432], [-9.72, 2.604, 7.439], [-3.226, 0.63, 7.451], [-0.008, 0.629, 7.454], [-6.477, 2.604, 7.49], [-6.47, 5.213, 9.291], [-0.016, 5.227, 9.33], [-3.213, 5.23, 9.33], [-3.213, 3.255, 9.284], [-0.031, 3.25, 9.304], [-6.477, 3.227, 9.393], [-8.09, 0.642, 10.159], [-1.629, 2.613, 10.246], [-4.852, 0.643, 10.165], [-4.82, 2.621, 10.264], [-1.613, 0.644, 10.296], [-8.132, 2.622, 10.276], [-7.847, 0.344, 12.374], [-5.062, 0.354, 12.394], [-1.584, 0.368, 12.548], [-3.533, 3.026, 12.764], [-9.342, 3.009, 12.813], [-3.964, 1.792, 15.601], [-8.762, 1.765, 15.604], [-6.355, 5.141, 15.805], [-1.517, 5.203, 15.71], [-6.362, 1.801, 18.135], [-1.508, 1.86, 18.125], [-8.792, 3.753, 17.952], [-3.941, 3.761, 17.97], [-6.356, -0.044, 20.532], [-1.497, -0.054, 20.534], [-8.789, 1.893, 20.524], [-3.93, 1.893, 20.534], [-6.361, 1.809, 22.924], [-1.502, 1.87, 22.94], [-8.783, 3.77, 23.079], [-3.937, 3.769, 23.093]]}}, {"contact_face": "(001)", "contact_strains_percent": [1.3, -5.8], "area_angstrom2": 67.7, "formula": "Bi12In14O64Zn64", "electron_barrier_eV": -0.02, "hole_barrier_eV": 2.51, "interface_energy_J_per_m2": 0.72, "k_mesh": [4, 4, 1], "largest_force_eV_per_angstrom": 0.104, "relaxation_settled": true, "thickest_mixed_layer_angstrom": 0.0, "contact_atoms": 26, "contact_atoms_over_3.6_angstrom_from_the_semiconductors": 14, "structure_from_the_learned_potential": {"lattice_angstrom": [[-6.478, 0.0, 0.0], [-3.239, -10.451, 0.0], [3.406, 4.371, 35.613]], "species": ["Bi", "Bi", "Bi", "In", "In", "In", "In", "Zn", "Zn", "Zn", "Zn", "O", "O", "O", "O", "O", "O", "O", "Zn", "Zn", "O", "Zn", "Zn", "Zn", "Zn", "Zn", "O", "O", "O", "O", "Zn", "O", "O", "O", "O", "Zn", "Zn", "Zn", "Zn", "Zn", "O", "Zn", "O", "Zn", "O", "Zn", "O", "Zn", "O", "Zn", "O", "Zn", "O", "Zn", "O", "Zn", "O", "Zn", "O", "Zn", "O", "Zn", "O", "Zn", "O", "Zn", "O", "Zn", "O", "Zn", "O", "Zn", "O", "Zn", "O", "Zn", "O", "Zn", "O", "Zn", "O", "Zn", "O", "Zn", "O", "Zn", "O", "Zn", "O", "Zn", "O", "Zn", "O", "Zn", "O", "Zn", "O", "Zn", "O", "Zn", "O", "Zn", "O", "Zn", "Zn", "Zn", "Zn", "O", "O", "O", "O", "Zn", "O", "O", "O", "O", "Zn", "Zn", "Zn", "Zn", "O", "Zn", "Zn", "Zn", "O", "O", "O", "O", "O", "O", "O", "Zn", "Zn", "Zn", "Zn", "In", "In", "In", "In", "Bi", "Bi", "Bi", "Bi", "Bi", "Bi", "In", "In", "In", "In", "In", "In", "Bi", "Bi", "Bi"], "cartesian_positions_angstrom": [[-6.508, -0.425, -13.257], [-6.518, -9.915, -12.86], [-6.47, -5.066, -12.935], [-4.685, -7.536, -12.401], [-8.262, -7.524, -12.381], [-1.803, -2.678, -12.356], [-4.68, -2.682, -12.319], [-8.024, -5.224, -10.299], [-4.825, -0.029, -10.308], [-4.929, -5.224, -10.31], [-1.662, -0.027, -10.31], [-8.103, -7.207, -10.202], [-4.852, -7.209, -10.206], [-4.849, -2.012, -10.213], [-1.632, -2.015, -10.24], [-3.237, -4.636, -9.453], [-3.242, -9.862, -9.421], [-6.48, -9.846, -9.302], [-6.474, -7.87, -9.312], [-3.241, -7.874, -9.299], [-6.477, -4.591, -9.271], [-6.484, -2.619, -9.305], [-3.236, -2.655, -9.28], [-3.24, -5.243, -7.504], [-6.479, -0.007, -7.484], [-3.24, -0.023, -7.422], [-6.477, -7.229, -7.458], [-3.238, -7.221, -7.461], [-3.238, -2.003, -7.448], [-6.479, -1.983, -7.46], [-6.478, -5.255, -7.41], [-4.84, -4.608, -6.55], [-1.639, -4.609, -6.55], [-4.848, -9.831, -6.547], [-8.11, -9.831, -6.547], [-8.097, -7.85, -6.52], [-4.857, -7.849, -6.518], [-4.865, -2.626, -6.519], [-1.613, -2.628, -6.516], [-1.624, -5.221, -4.658], [-8.096, -7.2, -4.673], [-4.854, -5.22, -4.658], [-4.858, -7.2, -4.672], [-8.1, -10.447, -4.657], [-4.859, -1.975, -4.673], [-4.856, -10.446, -4.657], [-1.619, -1.974, -4.672], [-3.239, -7.831, -3.74], [-3.239, -9.811, -3.74], [-6.478, -7.831, -3.74], [-6.478, -9.811, -3.74], [-6.478, -2.605, -3.74], [-6.478, -4.585, -3.74], [-3.239, -2.605, -3.74], [-3.239, -4.585, -3.74], [-6.478, -5.218, -1.87], [-6.478, -7.198, -1.87], [-3.239, -5.218, -1.87], [-3.239, -7.198, -1.87], [-6.478, -10.444, -1.87], [-3.239, -1.973, -1.87], [-3.239, -10.444, -1.87], [-6.478, -1.973, -1.87], [-8.097, -7.831, -0.935], [-8.097, -9.811, -0.935], [-4.858, -7.831, -0.935], [-4.858, -9.811, -0.935], [-4.858, -2.605, -0.935], [-4.858, -4.585, -0.935], [-1.619, -2.605, -0.935], [-1.619, -4.585, -0.935], [-4.858, -5.218, 0.935], [-4.858, -7.198, 0.935], [-1.619, -5.218, 0.935], [-8.097, -7.198, 0.935], [-4.858, -10.444, 0.935], [-1.619, -1.973, 0.935], [-8.097, -10.444, 0.935], [-4.858, -1.973, 0.935], [-6.478, -7.831, 1.87], [-6.478, -9.811, 1.87], [-3.239, -7.831, 1.87], [-3.239, -9.811, 1.87], [-3.239, -2.605, 1.87], [-3.239, -4.585, 1.87], [-6.478, -2.605, 1.87], [-6.478, -4.585, 1.87], [-3.239, -5.218, 3.74], [-3.239, -7.198, 3.74], [-6.478, -5.218, 3.74], [-6.478, -7.198, 3.74], [-3.239, -10.444, 3.74], [-6.478, -1.973, 3.74], [-6.478, -10.444, 3.74], [-3.239, -1.973, 3.74], [-4.854, -7.83, 4.66], [-4.859, -9.81, 4.671], [-8.101, -7.832, 4.659], [-8.097, -9.811, 4.671], [-1.617, -2.605, 4.658], [-1.619, -4.585, 4.67], [-4.86, -2.606, 4.659], [-4.859, -4.586, 4.672], [-8.092, -5.235, 6.514], [-4.867, -5.234, 6.52], [-1.62, -0.005, 6.517], [-4.859, -0.006, 6.518], [-1.608, -1.986, 6.546], [-4.838, -7.215, 6.55], [-4.868, -1.988, 6.548], [-8.114, -7.216, 6.549], [-6.476, -7.861, 7.412], [-3.238, -4.609, 7.447], [-6.482, -4.588, 7.457], [-3.24, -9.826, 7.455], [-6.479, -9.835, 7.456], [-3.237, -2.628, 7.427], [-6.478, -2.612, 7.483], [-3.237, -7.847, 7.505], [-3.236, -5.259, 9.279], [-6.475, -7.194, 9.271], [-6.482, -0.024, 9.293], [-6.489, -5.222, 9.304], [-3.24, -0.021, 9.31], [-3.235, -2.0, 9.31], [-6.478, -2.012, 9.416], [-3.232, -7.24, 9.449], [-4.852, -4.613, 10.204], [-4.854, -9.807, 10.194], [-8.107, -9.807, 10.196], [-1.636, -4.617, 10.243], [-8.021, -7.822, 10.305], [-4.827, -2.631, 10.306], [-1.652, -2.631, 10.312], [-4.923, -7.823, 10.305], [-4.699, -5.276, 12.312], [-1.828, -5.287, 12.359], [-8.281, -10.121, 12.371], [-4.697, -10.145, 12.384], [-3.312, -2.059, 12.862], [-6.486, -7.666, 12.929], [-6.537, -3.051, 13.284], [-2.22, -0.714, 15.809], [-8.746, -7.629, 15.898], [-5.442, -4.188, 16.011], [-3.815, -9.477, 17.752], [-7.115, -5.943, 17.792], [-3.771, -2.4, 17.796], [-7.101, -9.446, 17.659], [-3.818, -5.967, 17.909], [-7.053, -2.375, 17.806], [-5.54, -7.754, 19.618], [-2.18, -4.141, 19.692], [-5.374, -0.68, 19.674]]}, "structure_relaxed_in_r2scan": {"lattice_angstrom": [[-6.478, 0.0, 0.0], [-3.239, -10.451, 0.0], [3.137, 4.96, 35.932]], "species": ["Bi", "Bi", "Bi", "In", "In", "In", "In", "Zn", "Zn", "Zn", "Zn", "O", "O", "O", "O", "O", "O", "O", "Zn", "Zn", "O", "Zn", "Zn", "Zn", "Zn", "Zn", "O", "O", "O", "O", "Zn", "O", "O", "O", "O", "Zn", "Zn", "Zn", "Zn", "Zn", "O", "Zn", "O", "Zn", "O", "Zn", "O", "Zn", "O", "Zn", "O", "Zn", "O", "Zn", "O", "Zn", "O", "Zn", "O", "Zn", "O", "Zn", "O", "Zn", "O", "Zn", "O", "Zn", "O", "Zn", "O", "Zn", "O", "Zn", "O", "Zn", "O", "Zn", "O", "Zn", "O", "Zn", "O", "Zn", "O", "Zn", "O", "Zn", "O", "Zn", "O", "Zn", "O", "Zn", "O", "Zn", "O", "Zn", "O", "Zn", "O", "Zn", "O", "Zn", "Zn", "Zn", "Zn", "O", "O", "O", "O", "Zn", "O", "O", "O", "O", "Zn", "Zn", "Zn", "Zn", "O", "Zn", "Zn", "Zn", "O", "O", "O", "O", "O", "O", "O", "Zn", "Zn", "Zn", "Zn", "In", "In", "In", "In", "Bi", "Bi", "Bi", "Bi", "Bi", "Bi", "In", "In", "In", "In", "In", "In", "Bi", "Bi", "Bi"], "cartesian_positions_angstrom": [[-6.528, -0.738, -13.872], [-6.663, -9.864, -12.738], [-6.384, -5.086, -12.862], [-4.708, -7.637, -12.296], [-8.314, -7.467, -12.335], [-1.826, -2.628, -12.489], [-4.686, -2.521, -12.37], [-8.017, -5.189, -10.276], [-4.795, 0.063, -10.326], [-4.933, -5.19, -10.309], [-1.694, 0.023, -10.316], [-8.116, -7.158, -10.148], [-4.854, -7.168, -10.141], [-4.858, -1.936, -10.247], [-1.619, -1.959, -10.338], [-3.24, -4.582, -9.455], [-3.248, -9.837, -9.437], [-6.465, -9.802, -9.236], [-6.486, -7.837, -9.286], [-3.244, -7.851, -9.273], [-6.476, -4.529, -9.258], [-6.49, -2.556, -9.36], [-3.227, -2.587, -9.354], [-3.242, -5.209, -7.532], [-6.479, 0.016, -7.514], [-3.236, -0.012, -7.406], [-6.481, -7.19, -7.418], [-3.241, -7.189, -7.429], [-3.233, -1.993, -7.478], [-6.484, -1.956, -7.477], [-6.477, -5.219, -7.424], [-4.835, -4.582, -6.546], [-1.645, -4.587, -6.545], [-4.835, -9.813, -6.531], [-8.119, -9.815, -6.536], [-8.1, -7.833, -6.514], [-4.861, -7.832, -6.515], [-4.866, -2.604, -6.55], [-1.612, -2.61, -6.539], [-1.624, -5.215, -4.673], [-8.097, -7.194, -4.654], [-4.853, -5.213, -4.674], [-4.858, -7.192, -4.654], [-8.102, -10.448, -4.667], [-4.858, -1.976, -4.677], [-4.853, -10.447, -4.665], [-1.62, -1.975, -4.671], [-3.239, -7.831, -3.74], [-3.239, -9.811, -3.74], [-6.478, -7.831, -3.74], [-6.478, -9.811, -3.74], [-6.478, -2.605, -3.74], [-6.478, -4.585, -3.74], [-3.239, -2.605, -3.74], [-3.239, -4.585, -3.74], [-6.478, -5.218, -1.87], [-6.478, -7.198, -1.87], [-3.239, -5.218, -1.87], [-3.239, -7.198, -1.87], [-6.478, -10.444, -1.87], [-3.239, -1.973, -1.87], [-3.239, -10.444, -1.87], [-6.478, -1.973, -1.87], [-8.097, -7.831, -0.935], [-8.097, -9.811, -0.935], [-4.858, -7.831, -0.935], [-4.858, -9.811, -0.935], [-4.858, -2.605, -0.935], [-4.858, -4.585, -0.935], [-1.619, -2.605, -0.935], [-1.619, -4.585, -0.935], [-4.858, -5.218, 0.935], [-4.858, -7.198, 0.935], [-1.619, -5.218, 0.935], [-8.097, -7.198, 0.935], [-4.858, -10.444, 0.935], [-1.619, -1.973, 0.935], [-8.097, -10.444, 0.935], [-4.858, -1.973, 0.935], [-6.478, -7.831, 1.87], [-6.478, -9.811, 1.87], [-3.239, -7.831, 1.87], [-3.239, -9.811, 1.87], [-3.239, -2.605, 1.87], [-3.239, -4.585, 1.87], [-6.478, -2.605, 1.87], [-6.478, -4.585, 1.87], [-3.239, -5.218, 3.74], [-3.239, -7.198, 3.74], [-6.478, -5.218, 3.74], [-6.478, -7.198, 3.74], [-3.239, -10.444, 3.74], [-6.478, -1.973, 3.74], [-6.478, -10.444, 3.74], [-3.239, -1.973, 3.74], [-4.853, -7.826, 4.676], [-4.859, -9.805, 4.653], [-8.102, -7.829, 4.673], [-8.098, -9.808, 4.653], [-1.615, -2.61, 4.662], [-1.62, -4.588, 4.668], [-4.863, -2.611, 4.665], [-4.859, -4.59, 4.677], [-8.103, -5.227, 6.534], [-4.876, -5.219, 6.551], [-1.631, 0.007, 6.516], [-4.87, 0.004, 6.515], [-1.607, -1.973, 6.524], [-4.845, -7.198, 6.548], [-4.887, -1.978, 6.534], [-8.132, -7.203, 6.545], [-6.488, -7.836, 7.427], [-3.242, -4.609, 7.475], [-6.499, -4.572, 7.47], [-3.249, -9.804, 7.429], [-6.49, -9.807, 7.42], [-3.243, -2.628, 7.401], [-6.491, -2.6, 7.501], [-3.251, -7.825, 7.534], [-3.25, -5.212, 9.351], [-6.499, -7.154, 9.262], [-6.499, -0.01, 9.276], [-6.528, -5.182, 9.352], [-3.268, -0.0, 9.291], [-3.237, -1.969, 9.232], [-6.511, -2.0, 9.418], [-3.259, -7.205, 9.456], [-4.889, -4.566, 10.22], [-4.873, -9.786, 10.143], [-8.133, -9.775, 10.158], [-1.65, -4.585, 10.344], [-8.039, -7.804, 10.292], [-4.824, -2.569, 10.286], [-1.704, -2.61, 10.298], [-4.954, -7.814, 10.31], [-4.77, -5.104, 12.365], [-1.884, -5.301, 12.502], [-8.348, -10.065, 12.353], [-4.736, -10.303, 12.298], [-3.521, -2.052, 12.699], [-6.419, -7.698, 12.871], [-6.652, -3.258, 13.79], [-2.145, -0.625, 15.741], [-8.887, -7.292, 16.111], [-4.954, -4.64, 16.004], [-3.683, -9.579, 17.629], [-6.877, -5.959, 17.94], [-3.634, -2.446, 17.65], [-7.052, -9.363, 17.667], [-3.651, -6.164, 18.638], [-6.85, -2.538, 17.505], [-5.459, -8.111, 19.946], [-1.957, -3.953, 19.713], [-5.354, -0.78, 19.55]]}}, {"contact_face": "(110)", "contact_strains_percent": [-2.2, -5.8], "area_angstrom2": 33.8, "formula": "Bi10In10O32Zn32", "electron_barrier_eV": -0.06, "hole_barrier_eV": 2.56, "interface_energy_J_per_m2": 0.95, "rough_electron_barriers_at_the_semiconductors_upper_and_lower_faces_from_the_field_in_its_middle_eV": [0.0, -0.11], "k_mesh": [6, 4, 1], "largest_force_eV_per_angstrom": 0.119, "relaxation_settled": true, "thickest_mixed_layer_angstrom": 0.0, "contact_atoms": 20, "contact_atoms_over_3.6_angstrom_from_the_semiconductors": 14, "structure_from_the_learned_potential": {"lattice_angstrom": [[0.0, 5.226, 0.0], [-6.478, 0.0, 0.0], [-0.386, -0.333, 41.391]], "species": ["Bi", "Bi", "Bi", "In", "In", "O", "Zn", "Zn", "O", "O", "Zn", "Zn", "O", "Zn", "O", "O", "Zn", "O", "O", "Zn", "Zn", "Zn", "O", "Zn", "O", "Zn", "O", "Zn", "O", "Zn", "O", "Zn", "O", "Zn", "O", "Zn", "O", "Zn", "O", "Zn", "O", "Zn", "O", "Zn", "O", "Zn", "O", "Zn", "O", "Zn", "O", "Zn", "O", "Zn", "Zn", "O", "O", "Zn", "O", "O", "Zn", "O", "Zn", "Zn", "O", "O", "Zn", "O", "Zn", "In", "In", "Bi", "Bi", "Bi", "In", "In", "Bi", "Bi", "In", "In", "Bi", "Bi", "In", "In"], "cartesian_positions_angstrom": [[-0.73, 2.352, -15.623], [-3.897, 1.326, -15.586], [-3.325, 0.083, -12.752], [-1.58, 2.696, -12.481], [-5.066, 2.7, -12.382], [-1.623, 3.2, -10.268], [-4.821, 5.179, -10.26], [-1.656, 5.158, -10.214], [-4.867, 3.207, -10.21], [-6.478, 0.582, -9.42], [-0.015, 2.568, -9.313], [-3.239, 2.579, -9.308], [-3.236, 0.601, -9.284], [-6.477, 5.196, -7.469], [-6.484, 3.219, -7.478], [-3.237, 3.216, -7.459], [-3.241, 5.189, -7.394], [-4.876, 0.614, -6.546], [-1.604, 0.612, -6.546], [-4.864, 2.595, -6.523], [-1.618, 2.592, -6.516], [-4.861, 0.002, -4.649], [-4.858, 3.249, -4.68], [-1.617, 0.002, -4.649], [-1.619, 3.249, -4.676], [0.0, 2.62, -3.74], [0.0, 0.64, -3.74], [-3.239, 2.62, -3.74], [-3.239, 0.64, -3.74], [-3.239, 0.008, -1.87], [-3.239, 3.253, -1.87], [0.0, 0.008, -1.87], [0.0, 3.253, -1.87], [-4.858, 2.62, -0.935], [-4.858, 0.64, -0.935], [-1.619, 2.62, -0.935], [-1.619, 0.64, -0.935], [-1.619, 0.008, 0.935], [-1.619, 3.253, 0.935], [-4.858, 0.008, 0.935], [-4.858, 3.253, 0.935], [-3.239, 2.62, 1.87], [-3.239, 0.64, 1.87], [0.0, 2.62, 1.87], [0.0, 0.64, 1.87], [0.0, 0.008, 3.74], [0.0, 3.253, 3.74], [-3.239, 0.008, 3.74], [-3.239, 3.253, 3.74], [-1.616, 2.616, 4.649], [-1.62, 0.637, 4.677], [-4.861, 2.616, 4.648], [-4.859, 0.637, 4.681], [-1.617, 5.209, 6.518], [-4.864, 5.214, 6.525], [-4.872, 3.233, 6.543], [-1.598, 3.229, 6.545], [-3.238, 2.583, 7.389], [-3.236, 0.61, 7.463], [-0.007, 0.611, 7.481], [-6.47, 2.588, 7.467], [-3.231, 3.227, 9.277], [-3.239, 5.204, 9.315], [-0.014, 5.188, 9.32], [-6.467, 3.203, 9.415], [-4.868, 0.604, 10.211], [-1.649, 2.544, 10.175], [-1.622, 0.595, 10.278], [-4.814, 2.582, 10.267], [-5.085, 0.203, 12.396], [-1.575, 0.235, 12.517], [-3.339, 2.923, 12.714], [-4.262, 1.837, 15.514], [-1.104, 0.847, 15.608], [-2.716, 3.99, 17.098], [-5.905, 3.979, 17.018], [-4.321, 0.721, 18.921], [-1.061, 2.019, 18.768], [-6.005, 4.052, 20.676], [-2.623, 4.048, 20.685], [-1.064, 0.842, 22.625], [-4.334, 2.131, 22.42], [-2.726, 4.078, 24.253], [-5.909, 4.082, 24.317]]}, "structure_relaxed_in_r2scan": {"lattice_angstrom": [[0.0, 5.226, 0.0], [-6.478, 0.0, 0.0], [-0.034, -0.199, 41.438]], "species": ["Bi", "Bi", "Bi", "In", "In", "O", "Zn", "Zn", "O", "O", "Zn", "Zn", "O", "Zn", "O", "O", "Zn", "O", "O", "Zn", "Zn", "Zn", "O", "Zn", "O", "Zn", "O", "Zn", "O", "Zn", "O", "Zn", "O", "Zn", "O", "Zn", "O", "Zn", "O", "Zn", "O", "Zn", "O", "Zn", "O", "Zn", "O", "Zn", "O", "Zn", "O", "Zn", "O", "Zn", "Zn", "O", "O", "Zn", "O", "O", "Zn", "O", "Zn", "Zn", "O", "O", "Zn", "O", "Zn", "In", "In", "Bi", "Bi", "Bi", "In", "In", "Bi", "Bi", "In", "In", "Bi", "Bi", "In", "In"], "cartesian_positions_angstrom": [[-1.243, 2.396, -15.658], [-4.267, 1.283, -15.472], [-3.268, 0.25, -12.7], [-1.474, 2.899, -12.588], [-5.033, 2.859, -12.378], [-1.592, 3.222, -10.294], [-4.774, 5.233, -10.277], [-1.608, 5.179, -10.219], [-4.824, 3.258, -10.182], [-6.435, 0.609, -9.412], [0.012, 2.602, -9.346], [-3.191, 2.607, -9.329], [-3.185, 0.63, -9.274], [-6.453, 5.215, -7.494], [-6.468, 3.237, -7.478], [-3.215, 3.236, -7.451], [-3.218, 5.208, -7.415], [-4.855, 0.63, -6.541], [-1.578, 0.626, -6.539], [-4.846, 2.612, -6.542], [-1.598, 2.606, -6.528], [-4.861, 0.004, -4.666], [-4.858, 3.25, -4.674], [-1.615, 0.004, -4.664], [-1.618, 3.251, -4.666], [0.0, 2.62, -3.74], [0.0, 0.64, -3.74], [-3.239, 2.62, -3.74], [-3.239, 0.64, -3.74], [-3.239, 0.008, -1.87], [-3.239, 3.253, -1.87], [0.0, 0.008, -1.87], [0.0, 3.253, -1.87], [-4.858, 2.62, -0.935], [-4.858, 0.64, -0.935], [-1.619, 2.62, -0.935], [-1.619, 0.64, -0.935], [-1.619, 0.008, 0.935], [-1.619, 3.253, 0.935], [-4.858, 0.008, 0.935], [-4.858, 3.253, 0.935], [-3.239, 2.62, 1.87], [-3.239, 0.64, 1.87], [0.0, 2.62, 1.87], [0.0, 0.64, 1.87], [0.0, 0.008, 3.74], [0.0, 3.253, 3.74], [-3.239, 0.008, 3.74], [-3.239, 3.253, 3.74], [-1.616, 2.618, 4.668], [-1.618, 0.639, 4.665], [-4.861, 2.619, 4.673], [-4.858, 0.637, 4.675], [-1.599, 5.225, 6.529], [-4.844, 5.23, 6.547], [-4.854, 3.246, 6.546], [-1.58, 3.245, 6.54], [-3.215, 2.61, 7.436], [-3.214, 0.635, 7.456], [0.009, 0.631, 7.478], [-6.457, 2.611, 7.503], [-3.182, 3.264, 9.29], [-3.183, 5.242, 9.335], [0.009, 5.23, 9.346], [-6.437, 3.234, 9.41], [-4.826, 0.641, 10.195], [-1.608, 2.62, 10.295], [-1.589, 0.659, 10.307], [-4.779, 2.62, 10.28], [-4.986, 0.151, 12.369], [-1.339, -0.121, 12.445], [-3.342, 2.884, 12.718], [-4.618, 1.765, 15.384], [-1.5, 0.77, 15.406], [-2.869, 3.822, 17.028], [-6.074, 4.077, 16.919], [-4.415, 0.613, 18.851], [-1.086, 2.156, 18.832], [-6.062, 4.104, 20.686], [-2.706, 4.047, 20.658], [-1.158, 0.826, 22.473], [-4.428, 2.315, 22.532], [-2.804, 4.251, 24.247], [-6.006, 4.258, 24.339]]}}], "notes_on_the_results": {"notes": ["at electron barriers under 0.37 eV the Fermi level is inside r²SCAN's own conduction band, whose electrons may hold the barrier up"]}, "run_times": ["structure search with the learned potential PET-MAD, 3 runs (84 to 154 atoms): 500 to 649 s each on 16 vCPUs (AMD EPYC).", "r²SCAN relaxation in our DFT code, 3 runs (84 to 154 atoms): 214 to 332 s each on 16 vCPUs (Intel Xeon).", "r²SCAN single point in our DFT code (126 atoms): 955 s on 16 vCPUs (Intel Xeon).", "r²SCAN single point in our DFT code, 2 runs (84 to 154 atoms): 100 to 235 s each on 16 vCPUs (Intel Xeon)."]}